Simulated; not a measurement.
{"formula": "Al2O3", "space_group": "C2/m", "property": "point defect", "of": {"defect": "S on O's site", "site": ["O", "4i", 0.1606, 0, 0.6089]}, "method": {"name": "DD-RSH-CAM supercell at one k-point, with the atoms relaxed from where r²SCAN left them after a search in PBEsol, and corrected for its size, with r²SCAN's changes of energy in a larger supercell of 190 atoms", "program": "VASP 6.6.1, with our DFT code for the band gap and the permittivities, and pydefect 0.10.1 for the correction", "known_error": "This sort of defect wasn't checked systematically, but donors' levels deeper than 0.1 eV were 0.4 eV from measured ones on average, and anion vacancies' 0.2 eV; those tests had no larger supercell and no relaxation in the hybrid."}, "notes": ["No charge more positive than +4 was calculated, though it may reach one, so a level may be missing. An electron that might trap itself beside it wasn't sought. Only the nearest neighbours are listed, so longer bonds may be left out. An element's sites are numbered in the order in which the structure lists them.", "The remaining notes are on the crystal's structure and ground state.", "A real form can lie above another if it is made at high pressure or temperature. DFT can also misrank two forms, as r²SCAN puts rutile above anatase, and hcp Co above bcc.", "The gap in r²SCAN is typically 20 to 30% too narrow, by our tests."], "caution": "Some of these results are doubtful; see the notes after them.", "values": {"host_band_gap_eV": 8.69, "stable_charges": [4, 2, 0], "further_charges_may_be_stable": true, "transition_levels": [{"charges": "+4/+2", "above_valence_band_eV": 2.21, "below_conduction_band_eV": 6.49}, {"charges": "+2/0", "above_valence_band_eV": 2.75, "below_conduction_band_eV": 5.95}]}, "structure": {"cell": {"a": 11.809, "b": 2.91, "c": 5.62, "beta": 104.05}, "sites": [["Al", "4i", 0.0904, 0, 0.2957], ["Al", "4i", 0.342, 0, 0.1828], ["O", "4i", 0.1606, 0, 0.6089], ["O", "4i", 0.1735, 0, 0.067], ["O", "4i", 0.4952, 0, 0.7573]], "relaxed_in": "r²SCAN", "starting_structure": "a measured one from the Crystallography Open Database"}, "ground_state": {"method": "r²SCAN", "program": "our DFT code", "energy_above_hull_meV_per_atom": 21, "magnetic_order": "none"}, "notes_on_the_results": {"notes": ["Charges from +4 to −2 were calculated, in a supercell of 100 atoms whose images lie 10.2 Å apart. There, at one mean-value k-point, away from Γ, VASP relaxed 109 defect structures with PBEsol, and then, with r²SCAN, the best at each charge that the defect held. A relaxation stops, often at its first step in the second functional, once it is predicted to gain under 4 meV more in the first or 8 meV in the second, and that gain is counted. One that runs out of steps may have up to 50 meV left. The size correction (after Kumagai and Oba) uses a static permittivity of 8.0 to 8.5 by axis. Each of three sites of O had its own search through the charges. The numbers here are for the site O1, on which the defect costs least in r²SCAN, to within 0.1 eV, in mid-gap.", "VASP then relaxed the perfect cell and five of the defect's structures in DD-RSH-CAM, on the same lattice. The perfect cell's atoms moved by up to 0.03 Å, which gained 0.08 eV, and the defect's structures were given the same moves beforehand. The valence-band top is the perfect cell's highest level, moved by r²SCAN's step from its k-point to the true top. The gap of 8.69 eV is DD-RSH-CAM's by our DFT code on r²SCAN's structure, plus the 0.02 eV by which relaxing widened it at the cell's k-point. DD-RSH-CAM's share of exact exchange falls from 100% at short range to 34% at long range, which is the inverse of the crystal's electronic permittivity, and is half way between at 0.3 Å.", "With r²SCAN, VASP also relaxed the states that are stable or nearly so in a larger supercell, of 190 atoms whose images lie 12.9 Å apart, and corrected them likewise. That changed their energies by +0.43 eV at +4, +0.25 eV at +3, +0.14 eV at +2, 0.00 eV at +1 and −0.06 eV at 0. DD-RSH-CAM wasn't run in that cell, and its energies at those charges are given the same changes. A still larger cell might move a level by up to as much again, either way.", "As the Fermi level rises through the gap, the defect's charge goes from +4 to +2, then 0. (+4/+2) lies 2.21 eV above the valence-band top and 6.49 eV below the conduction-band bottom. It takes more than one electron at once (negative U), and there the charge +3 lies 0.51 eV higher. (+2/0) lies 2.75 eV above the valence-band top and 5.95 eV below the conduction-band bottom. It takes more than one electron at once (negative U), and there the charge +1 lies 0.25 eV higher. No negative state was found to be stable in the gap.", "Counting from the valence-band top, the study from r²SCAN's energies, in HSE06's gap of 6.6 eV, has (+4/+2) at 0.66 eV; (+2/+1) at 1.15 eV; (+1/0) at 1.36 eV. That puts (+4/+2) 5.90 eV, (+2/+1) 5.42 eV and (+1/0) 5.21 eV below HSE06's conduction-band bottom.", "At a charge of 0, it has 3 Al at 2.14 to 2.25 Å, where O had 3 Al at 1.75 to 1.87 Å, and lies 0.5 Å off the site. At a charge of +2, it has 1 O at 1.66 Å, where O had 3 Al at 1.75 to 1.87 Å (of which 3 Al are now 2.22 to 2.63 Å away), and lies 0.7 Å off the site, and one O atom has moved 0.8 Å towards the defect's site. At a charge of +4, it has 2 O at 1.60 Å, where O had 3 Al at 1.75 to 1.87 Å (of which 3 Al are now 2.39 to 2.94 Å away), and lies 0.8 Å off the site, and one Al atom has moved 1.4 Å away from the defect's site.", "The defect's own relaxation in DD-RSH-CAM gained 0.22 eV at +4, 0.24 eV at +3, 0.17 eV at +2, 0.04 eV at +1 and 0.02 eV at 0.", "The following capture's numbers are only for information, and aren't settled, since one of its two states isn't counted as stable. At a charge of +2 the defect can capture an electron from the conduction-band bottom, which frees 5.70 eV. The atoms then move, by 4.8 amu^½ Å in mass-weighted distance, and give 3.33 eV to phonons, so the emission peaks at 2.36 eV. Of that relaxation, 0.37 eV is the correction for the cell's size, mostly for the ions' polarisation beyond it. The motion and its forces are only those within the cell. By the forces that set off that motion, the phonons' mean energy is 62 meV, and so the Huang–Rhys factor is 54. That makes the band 1.07 eV wide at half its height in the cold, and 1.17 eV at 300 K. The two states' parabolas cross 0.42 eV up, which is the classical barrier to capture without light. Any error in DD-RSH-CAM's gap passes into these energies. This capture is at the level (+2/+1), 2.99 eV above the valence-band top and 5.70 eV below the conduction-band bottom. That isn't among the levels above, since the state at a charge of +1 misses being stable by 0.25 eV where it comes nearest. In that state, with one unpaired electron and 68% of the atoms' spin on one S, it has 3 Al at 2.21 to 2.30 Å, where O had 3 Al at 1.75 to 1.87 Å, and lies 0.4 Å off the site.", "The levels on the other sites are only for information, and are from r²SCAN's energies in the first supercell, counted from HSE06's valence-band top. On O2 it costs 0.88 eV more in mid-gap, and has (+4/+1) at 1.15 eV; (+1/0) at 1.46 eV. On O3 it costs 1.42 eV more in mid-gap, and has (+2/+1) at 1.25 eV; (+1/0) at 2.19 eV.", "In the study in r²SCAN, the last hole at a charge of +4 is bound hardly more deeply, if at all, than one that traps itself in the perfect crystal, which gains 0.68 eV with its self-interaction avoided. So it may belong or pass to the host, and that charge may not be stable. In our tests on nine oxides of Zn, Cd or main-group metals, DD-RSH-CAM's gap was always wider than the measured one, by 0.7 eV on average. So this gap may be too wide, and levels may lie nearer one edge or both than is given.", "The remaining notes are on the crystal's structure and ground state.", "The crystal lies 21 meV per atom above another structure of this formula, a measured one (COD 2300448) in space group R-3c."]}, "run_times": {"this_property": ["Our DFT code, r²SCAN DFPT permittivity and Born charges with their ground state (10 atoms, 96 k-points, further k-points of its own for the field's response): 11 s on 4 vCPUs (Intel Xeon 6975P-C).", "Our DFT code, RPA@r²SCAN dielectric matrix at one q-point with its ground state (10 atoms, 6 k-points, 841 empty bands, 150 eV screening cutoff): 10 s on 4 vCPUs (AMD EPYC).", "Our DFT code, DD-RSH-CAM single point (10 atoms, 80 k-points): 19 s on 16 vCPUs (Intel Xeon).", "Our DFT code, DD-RSH-CAM's screened stand-in single point with band energies (10 atoms, 80 k-points, bands at 3 k-points): 31 s on 16 vCPUs (AMD EPYC).", "Our DFT code, r²SCAN single point (10 atoms, 96 k-points): 4 s on 4 vCPUs (AMD EPYC 9R45).", "Our DFT code, HSE06 single point with band energies (10 atoms, 80 k-points, bands at 3 k-points): 26 s on 16 vCPUs (AMD EPYC).", "Our DFT code, r²SCAN single point with band energies (10 atoms, 200 k-points, bands at 4 k-points): 7 s on 4 vCPUs (AMD EPYC).", "Our DFT code, r²SCAN DFPT Γ-point phonons, permittivity and Born charges with their ground state (10 atoms, 96 k-points, further k-points of its own for the field's response): 26 s on 4 vCPUs (Intel Xeon 6975P-C).", "pydefect, finite-size charge corrections, 120 runs: 2 to 3 s each on 4 vCPUs, summing to 4.2 min.", "Its runs, timed or not, include those on the perfect crystal, and the semilocal search for the defect's structures."]}}